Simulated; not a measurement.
{"formula": "KTl2PaF8", "space_group": "I-4m2", "property": "relaxed structure and formation energy", "method": {"name": "r²SCAN", "program": "dft", "known_error": "On compounds of Pa to Cm in our tests, with or without rVV10, it missed over 50 measured formation enthalpies by 0.07 to 0.08 eV per atom and 147 volumes by 2.2% on average. Its competing phases and elements may have used any of our builds. Put on one zero, their energies agreed within 0.13 meV per atom in nine of ten, but about one magnetic run in fifty ended in another state."}, "notes": ["A learned potential took the relaxation's first steps, and DFT finished it. No distortion of lower symmetry was looked for, except any that an order of spins or orbitals brings, so the crystal may be unstable against one.", "The values with spin–orbit coupling rest on a further run, with no atom moved. All the others leave it out. With Pa to Cm we haven't tested the coupling's effect on the formation energy against measurement, and it can differ much between functionals and between programs.", "The hull is built from a list of measured and predicted phases of these elements, in the same method. Most of those were relaxed by a learned potential and then loosely by DFT, which in a few left the potential's cell as it was.", "In our tests the cohesive energies of Th to Cm missed by up to 1 eV per atom.", "Without spin–orbit coupling, which lowers free atoms of Tl, Pb, Bi and Po, the cohesive energy is too high.", "A label such as Tl1 counts that element's sites, in the structure's order.", "The formation energy is relative to bcc K, hcp Tl, tetragonal Pa and F₂ molecules.", "Our list of phases has no other structure of this formula, so none was compared.", "Few compounds of Pa have been made, so a missing competing phase is likelier than usual.", "Protactinium has no stable isotope, so this crystal is radioactive.", "Where empty 5f levels set the gap, that in r²SCAN can be far narrower than a hybrid functional's, and we haven't tested it against measurement.", "With spin–orbit coupling a gap in r²SCAN is usually too narrow, so it needn't be nearer the real one than the gap without."], "structure": {"cell": {"a": 6.147, "c": 11.868}, "sites": [["K", "2a", 0, 0, 0], ["Tl", "2b", 0, 0, 0.5], ["Tl", "2c", 0, 0.5, 0.25], ["Pa", "2d", 0, 0.5, 0.75], ["F", "16j", 0.2054, 0.2893, 0.8581]], "relaxed_in": "r²SCAN", "before_relaxation": {"source": "a calculated one from the Alexandria database", "space_group": "I-4m2", "cell": {"a": 6.242, "c": 12.03}, "sites": [["K", "2a", 0, 0, 0], ["Tl", "2b", 0, 0, 0.5], ["Tl", "2c", 0, 0.5, 0.25], ["Pa", "2d", 0, 0.5, 0.75], ["F", "16j", 0.204, 0.2913, 0.8575]]}}, "values": {"formation_energy_eV_per_atom": -3.251, "energy_above_hull_meV_per_atom": 6, "cohesive_energy_eV_per_atom": 4.79, "band_gap_eV": 3.52, "gap_is_direct": false, "least_direct_gap_eV": 3.55, "density_g_per_cm3": 6.15, "volume_Å3_per_atom": 18.69, "magnetic_order": "none", "formation_energy_with_spin_orbit_eV_per_atom": -3.227, "band_gap_with_spin_orbit_eV": 3.26, "least_direct_gap_with_spin_orbit_eV": 3.3, "dimensions_of_bonding": 3, "is_polar": false, "nearest_neighbours_Å": {"Pa–F": 2.22, "K–F": 2.76, "Tl–F": 2.79}, "neighbours": {"K": "8 F at 2.76 Å [distorted KF₈ cube]", "Tl1": "8 F at 2.79 Å [distorted TlF₈ cube]", "Tl2": "8 F at 2.84 Å [distorted TlF₈ cube]", "Pa": "8 F at 2.22 Å [PaF₈ cube]", "F": "1 Pa at 2.22 Å, 1 K at 2.76 Å and 2 Tl at 2.79 and 2.84 Å"}, "lowest_mixture_of_other_formulas": [{"formula": "Tl2PaF7", "space_group": "C2/c", "share_of_atoms": 0.556, "formation_energy_eV_per_atom": -3.287, "structure_is_from": "Alexandria"}, {"formula": "K3PaF8", "space_group": "I4/mmm", "share_of_atoms": 0.333, "formation_energy_eV_per_atom": -3.665, "structure_is_by_analogy": true}, {"formula": "TlF", "space_group": "Pbcm", "share_of_atoms": 0.111, "formation_energy_eV_per_atom": -1.882, "structure_is_from": "the Materials Project"}], "energy_above_that_mixture_meV_per_atom": 6}, "notes_on_the_results": {"notes": ["Through its 8 F, each Tl shares edges with 4 Tl and 4 Pa. Through its 8 F, Pa shares edges with 8 Tl. That count leaves out K.", "No moments survive from a start with parallel spins.", "The band gap is indirect, from the zone-boundary point k = (0.5, 0.5, 0.5) to Γ. The least direct gap lies at the zone-boundary point k = (0.5, 0.5, 0.5). Here k is in the reciprocal axes of the conventional cell."]}, "run_times": {"relaxation_and_ground_state": ["The learned potential PET-MAD, first guess at the structure, which DFT may not use (12 atoms): 10 s on 4 vCPUs (AMD EPYC).", "r²SCAN single point, 2 runs (12 atoms): 5 s (32 k-points) and 18 s (75 k-points, spin-polarised) on 4 vCPUs (AMD EPYC).", "r²SCAN relaxation (12 atoms, 75 k-points, 6 steps): 11 s on 4 vCPUs (AMD EPYC).", "r²SCAN relaxation (12 atoms, 200 k-points, 2 steps): 8 s on 16 vCPUs (Intel Xeon).", "r²SCAN single point with band energies, 3 runs (12 atoms, 75 k-points): from 7 s (bands at 17 k-points) to 12 s (bands at 50 k-points) on 4 vCPUs (AMD EPYC), summing to 28 s.", "r²SCAN+SOC single point with band energies, 2 runs (12 atoms, 32 k-points): 13 s (with a search for the band edges over many further k-points) and 14 s (bands at 11 k-points) on 16 vCPUs.", "Together these used 14 vCPU-minutes."]}}